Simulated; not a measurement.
{"formula": "MgZn3Se4", "space_group": "P-43m", "property": "a dopant's or impurity's charge states, levels and formation energy", "of": {"defect": "Bi on Se's site"}, "series": ["Guests on Se's site in MgZn3Se4 (P-43m)", "Bi on Se's site in different crystals"], "results": {"r²SCAN": {"method": {"name": "r²SCAN supercell at one k-point, searched from several starting structures in PBEsol, with more supplied afterwards, corrected for its size, and set against HSE06's band edges, with the energies of the states that are stable or nearly so from a larger supercell of 96 atoms", "program": "VASP 6.6.1 for the supercells and the alignment of the band edges, and our DFT code for the host's permittivities, gap in HSE06 and competing phases, with our own scripts for the search, the relaxations and the size correction", "known_error": "As it's run here, 23 levels of single acceptors were 0.20 eV from measured ones on average, or 48% of their mean depth, and mostly too deep. It gave no value for 1 more, which may be the harder ones. The tests of the method as it's run here weren't blind: the calculation, and our rules for which values count, were refined after results on those cases had been seen, though nothing was fitted to them. With earlier builds and no larger supercell, a blind test missed our pass mark on 15 acceptors, whose depths were 0.20 eV from measured ones on average (75% of the mean depth), and mostly too large. Formation energies were checked only for 8 interstitial 3d metals in Si, and were 0.43 eV (16%) from measured ones on average, and mostly too low.", "formation_energies": "They are VASP's, all lowered by 0.04 eV, which is our DFT code's difference from it on single points at a charge of 0, each with its own elements. That is because VASP's PAW files here are lighter."}, "values": {"host_band_gap_in_HSE06_eV": 2.64, "stable_charges": null, "transition_levels": [{"charges": "+4/+3", "above_valence_band_eV": null, "below_conduction_band_eV": null}, {"charges": "+3/+2", "above_valence_band_eV": null, "below_conduction_band_eV": null}, {"charges": "+2/+1", "above_valence_band_eV": 0.34, "below_conduction_band_eV": 2.3}, {"charges": "+1/0", "above_valence_band_eV": 0.85, "below_conduction_band_eV": 1.79}, {"charges": "0/-1", "above_valence_band_eV": 1.57, "below_conduction_band_eV": 1.07}], "formation_energy_with_fermi_level_at_valence_band_top_eV": {"+5": 0.41, "+4": 0.38, "+3": null, "+2": 0.51, "+1": 0.85, "0": 1.7, "-1": 3.27}, "formation_energy_with_fermi_level_in_mid_gap_eV": 1.7, "growth_for_these_energies": {"favours_the_defect": "most", "chemical_potentials_from_elements_at_0_K_eV": {"Bi": 0.0, "Se": -1.7}, "in_equilibrium_with": ["the phases into which the crystal would decompose, in its place", "elemental Bi", "elemental Zn", "solid ZnSe from the Materials Project"]}, "unpaired_electrons": {"+4": 1, "+3": 0, "+2": 1, "+1": 2, "0": 1, "-1": 0}, "capture_of_a_carrier": {"charge_before": -1, "captures": "hole", "zero_phonon_line_eV": 1.57, "relaxation_energy_eV": 0.4, "mean_phonon_energy_meV": 24, "huang_rhys_factor": 16.8, "classical_barrier_to_nonradiative_capture_eV": 0.86, "emission_peak_if_radiative_eV": 1.17, "emission_width_at_300_K_eV": 0.35}}, "bader_charges": {"method": "Bader's partition of r²SCAN's density in our DFT code, on VASP's structures and spins, in units of e. They are usually much smaller than formal charges.", "by_the_cell's_charge": {"+4": {"guest": 0.84, "atom_that_it_replaces": -1.04, "nearest_neighbours": [{"element": "Zn", "count": 1, "mean_charge": 0.79, "in_the_perfect_crystal": 0.84}, {"element": "Se", "count": 2, "mean_charge": -0.89, "in_the_perfect_crystal": -1.04}]}, "+3": {"guest": 0.57, "atom_that_it_replaces": -1.04, "nearest_neighbours": [{"element": "Zn", "count": 2, "mean_charge": 0.73, "in_the_perfect_crystal": 0.84}, {"element": "Se", "count": 2, "mean_charge": -0.91, "in_the_perfect_crystal": -1.04}]}, "+2": {"guest": 0.21, "atom_that_it_replaces": -1.04, "nearest_neighbours": [{"element": "Zn", "count": 2, "mean_charge": 0.71, "in_the_perfect_crystal": 0.84}, {"element": "Se", "count": 1, "mean_charge": -0.94, "in_the_perfect_crystal": -1.04}]}, "+1": {"guest": -0.26, "atom_that_it_replaces": -1.04, "nearest_neighbours": [{"element": "Mg", "count": 1, "mean_charge": 1.61, "in_the_perfect_crystal": 1.64}, {"element": "Zn", "count": 3, "mean_charge": 0.72, "in_the_perfect_crystal": 0.84}]}, "0": {"guest": -0.53, "atom_that_it_replaces": -1.04, "nearest_neighbours": [{"element": "Mg", "count": 1, "mean_charge": 1.61, "in_the_perfect_crystal": 1.64}, {"element": "Zn", "count": 3, "mean_charge": 0.68, "in_the_perfect_crystal": 0.84}]}, "−1": {"guest": -0.87, "atom_that_it_replaces": -1.04, "nearest_neighbours": [{"element": "Mg", "count": 1, "mean_charge": 1.61, "in_the_perfect_crystal": 1.64}, {"element": "Zn", "count": 3, "mean_charge": 0.64, "in_the_perfect_crystal": 0.84}]}}}, "second_code": {"method": "Our DFT code repeated the stable states in r²SCAN as single points on VASP's structures and spins, with its own PAW files and its own energies of the elements. It then searched each for a lower electronic state, with the spin free and the atoms held. The structures, the band edges, any change in a larger supercell and any hydrogen-like estimate are taken from the first calculation, so those aren't checked.", "levels_above_valence_band": {"(+2/+1)": {"VASP_eV": 0.34, "dft_eV": 0.34, "difference_as_percent_of_the_gap": 0.1}, "(+1/0)": {"VASP_eV": 0.85, "dft_eV": 0.84, "difference_as_percent_of_the_gap": -0.2}, "(0/−1)": {"VASP_eV": 1.57, "dft_eV": 1.56, "difference_as_percent_of_the_gap": -0.3}}, "formation_energy_from_the_elements_in_mid_gap": {"VASP_eV": 3.45, "dft_eV": 3.4, "difference_as_percent": -1.3}, "search_by_charge": {"+4": "It found no state more than 0.05 eV lower.", "+3": "It found no state more than 0.05 eV lower.", "+2": "It found no state more than 0.05 eV lower.", "+1": "It found no state more than 0.05 eV lower.", "0": "It found no state more than 0.05 eV lower.", "−1": "It found no state more than 0.05 eV lower."}}, "g0w0": {"method": "Our DFT code ran G₀W₀ from r²SCAN, without spin–orbit coupling, on the host's own cell, with a k-mesh of 3×3×3, and on the defect's closed shells, with the supercell's 48 sites and one k-point. A closed shell's quasiparticle gives the level with the atoms held, and our own code corrects that for the cell's size, taking its charge as a point. VASP's energy of the relaxation that follows is added where an electron leaves, and subtracted where one arrives. A level that takes several electrons at once is the mean of its steps. These levels weren't converged in the cell's size or checked against measurements, and a d or f level can depend strongly on the functional from which G₀W₀ starts.", "host's_gap_eV": 3.07, "levels": {"(0/−1)": {"r²SCAN's_level_as_percent_of_HSE06's_gap": 60, "G₀W₀'s_level_above_its_valence_band_eV": 1.76, "as_percent_of_its_gap": 57, "steps": [{"from_charge": -1, "to_charge": 0, "G₀W₀'s_level_with_the_atoms_held_eV": 1.36, "r²SCAN's_relaxation_energy_eV": 0.4}]}}}}, "HSE06": {"method": {"name": "HSE06 supercell at one k-point, with the atoms relaxed from where r²SCAN left them after a search in PBEsol, and from the structures that were supplied afterwards, and corrected for its size, with r²SCAN's changes of energy in a larger supercell of 96 atoms", "program": "Our DFT code, after the semilocal runs in VASP 6.6.1, with our own scripts for the search, the relaxations and the size correction", "known_error": "As it's run here, 22 levels of single acceptors were 0.12 eV from measured ones on average, or 29% of their mean depth. It gave no value for 2 more, which may be the harder ones. The tests of the method as it's run here weren't blind: the calculation, and our rules for which values count, were refined after results on those cases had been seen, though nothing was fitted to them."}, "values": {"host_band_gap_eV": 2.64, "stable_charges": null, "transition_levels": [{"charges": "+5/+4", "above_valence_band_eV": 0.03, "below_conduction_band_eV": 2.61}, {"charges": "+4/+3", "above_valence_band_eV": null, "below_conduction_band_eV": null}, {"charges": "+3/+2", "above_valence_band_eV": null, "below_conduction_band_eV": null}, {"charges": "+2/+1", "above_valence_band_eV": 0.46, "below_conduction_band_eV": 2.18}, {"charges": "+1/0", "above_valence_band_eV": 0.81, "below_conduction_band_eV": 1.83}, {"charges": "0/-1", "above_valence_band_eV": 1.52, "below_conduction_band_eV": 1.12}], "capture_of_a_carrier": {"charge_before": -1, "captures": "hole", "zero_phonon_line_eV": 1.52, "relaxation_energy_eV": 0.46, "mean_phonon_energy_meV": 25, "huang_rhys_factor": 17.9, "classical_barrier_to_nonradiative_capture_eV": 0.62, "emission_peak_if_radiative_eV": 1.07, "emission_width_at_300_K_eV": 0.38}}}, "DD-RSH-CAM": {"method": {"name": "DD-RSH-CAM supercell at one k-point, with the atoms relaxed from where r²SCAN left them after a search in PBEsol, and from the structures that were supplied afterwards, and corrected for its size, with r²SCAN's changes of energy in a larger supercell of 96 atoms", "program": "Our DFT code, after the semilocal runs in VASP 6.6.1, with our own scripts for the search, the relaxations and the size correction", "known_error": "As it's run here, 20 levels of single acceptors were 0.53 eV from measured ones on average, or 122% of their mean depth, and mostly too deep. We count that as a miss. It gave no value for 4 more, which may be the harder ones. The tests of the method as it's run here weren't blind: the calculation, and our rules for which values count, were refined after results on those cases had been seen, though nothing was fitted to them."}, "values": {"host_band_gap_eV": 3.37, "stable_charges": null, "transition_levels": [{"charges": "+5/+4", "above_valence_band_eV": 0.19, "below_conduction_band_eV": 3.19}, {"charges": "+4/+3", "above_valence_band_eV": null, "below_conduction_band_eV": null}, {"charges": "+3/+2", "above_valence_band_eV": null, "below_conduction_band_eV": null}, {"charges": "+2/+1", "above_valence_band_eV": 0.77, "below_conduction_band_eV": 2.6}, {"charges": "+1/0", "above_valence_band_eV": 1.18, "below_conduction_band_eV": 2.2}, {"charges": "0/-1", "above_valence_band_eV": 1.89, "below_conduction_band_eV": 1.48}], "capture_of_a_carrier": {"charge_before": -1, "captures": "hole", "zero_phonon_line_eV": 1.89, "relaxation_energy_eV": 0.47, "mean_phonon_energy_meV": 26, "huang_rhys_factor": 18.1, "classical_barrier_to_nonradiative_capture_eV": 1.08, "emission_peak_if_radiative_eV": 1.42, "emission_width_at_300_K_eV": 0.38}}}}, "agreement": "This defect has no settled list of stable charges in r²SCAN, HSE06 or DD-RSH-CAM, so the functionals aren't compared on those, or on whether it has donor or acceptor levels. Of the levels that can be compared, (+2/+1) differs most: r²SCAN, HSE06 and DD-RSH-CAM put it 13%, 17% and 23% of the way up their gaps, and differ by 10% of the gap. Levels that aren't settled in r²SCAN, HSE06 and DD-RSH-CAM are left out of this comparison, and may differ more. These results aren't independent: they share the structures that were supplied, the hybrids otherwise start from r²SCAN's structures and spins, or from each other's, and try no other charge, and r²SCAN takes HSE06's band edges.", "formation_energy_from_the_elements_in_mid_gap": {"about": "The guest comes from its element at 0 K, and any atom that it replaces returns to its own, so no compound limits their chemical potentials. The Fermi level is in the middle of HSE06's gap, and each method has its own lowest charge there. The elements have r²SCAN's structures and magnetic orders in each method, but for weak moments and moves worth under 0.05 eV, and any change that r²SCAN found in a larger supercell is added in each. Unless it's noted otherwise, the r²SCAN and rev-vdW-DF2 values are VASP's, shifted by our DFT code's difference from it on single points in r²SCAN. The HSE06 value comes from the same code and supercells as its levels, with no dispersion forces. The rev-vdW-DF2 value comes from single points in VASP on r²SCAN's structures and spins, at each charge within 0.5 eV of the lowest in r²SCAN. HSE06's and rev-vdW-DF2's formation energies haven't been checked against measurements.", "r²SCAN": {"program": "VASP, shifted towards our DFT code", "charge": 0, "energy_eV": 3.4}, "HSE06": {"no_value": "It isn't settled in this method."}, "rev-vdW-DF2": {"program": "VASP, shifted towards our DFT code", "charge": 0, "energy_eV": 3.26}, "agreement": {"on_the_sign": "they agree", "spread_eV": 0.14, "spread_as_percent_of_the_mean_size": 4}}, "explaining_quantities": {"about": "These are for the first supercell, and the charges that came out stable, except those whose energy is only an estimate. Each functional relaxes from the last one's structure, and stops once it's predicted to gain under 8 meV more (16 in r²SCAN, after its first step), so distances may be a few hundredths of an Å off its own minimum, or still the last one's. One k-point can split bonds that should be equal, by as much as 6% for a soft centre in a narrow gap, and so a splitting of that size doesn't show a real distortion. A guest's move off its site may be false too. Orbitals are Kohn–Sham ones at the supercell's one k-point, which misses the band edges, and count from that functional's own valence-band top with no correction for the cell's charge, so they aren't transition levels. The nearest atoms needn't all be bonded.", "host_band_edges_on_r²SCAN's_structure_with_the_mean_potentials_aligned": {"r²SCAN": {"valence_band_top_eV": 0.0, "conduction_band_bottom_eV": 2.12}, "HSE06": {"valence_band_top_eV": -0.35, "conduction_band_bottom_eV": 2.29}}, "host_static_permittivity_in_r²SCAN_principal_values": [8.8, 8.8, 8.8], "r²SCAN": {"moments_and_shares": "within VASP's atomic spheres", "nearest_atoms_of_the_replaced_atom_Å": {"Zn": [2.46, 2.46, 2.47], "Mg": [2.54]}, "by_charge": {"+4": {"is_settled": false, "nearest_atoms_Å": {"Se": [2.71, 2.86, 3.45], "Zn": [3.22]}, "guest_off_its_site_Å": 1.45, "largest_move_of_a_host_atom_Å": 2.11, "the_cell's_moment_μB": 1, "moment_on_the_guest_μB": 0.5, "highest_filled_orbital": {"eV": 0.46, "percent_on_the_guest": 54}, "lowest_empty_orbital": {"eV": 1.47, "percent_on_the_guest": 62}}, "+3": {"is_settled": false, "nearest_atoms_Å": {"Zn": [2.73, 3.18], "Se": [2.82, 2.89]}, "guest_off_its_site_Å": 1.24, "largest_move_of_a_host_atom_Å": 1.88, "the_cell's_moment_μB": 0, "highest_filled_orbital": {"eV": 0.61, "percent_on_the_guest": 49}, "lowest_empty_orbital": {"eV": 1.93, "percent_on_the_guest": 49}}, "+2": {"is_settled": false, "nearest_atoms_Å": {"Zn": [2.7, 2.71], "Se": [2.86], "Mg": [3.51]}, "guest_off_its_site_Å": 0.71, "largest_move_of_a_host_atom_Å": 1.45, "the_cell's_moment_μB": 1, "moment_on_the_guest_μB": 0.48, "highest_filled_orbital": {"eV": 0.44, "percent_on_the_guest": 46}, "lowest_empty_orbital": {"eV": 1.32, "percent_on_the_guest": 59}}, "+1": {"is_settled": false, "nearest_atoms_Å": {"Zn": [2.67, 2.72, 2.87], "Mg": [3.03]}, "guest_off_its_site_Å": 0.1, "largest_move_of_a_host_atom_Å": 0.4, "the_cell's_moment_μB": 2, "moment_on_the_guest_μB": 0.89, "highest_filled_orbital": {"eV": 0.27, "percent_on_the_guest": 45}, "lowest_empty_orbital": {"eV": 0.88, "percent_on_the_guest": 52}}, "0": {"is_settled": false, "no_atom_moved_in_this_functional": true, "nearest_atoms_Å": {"Zn": [2.62, 2.62, 2.62], "Mg": [2.91]}, "guest_off_its_site_Å": 0.08, "largest_move_of_a_host_atom_Å": 0.29, "the_cell's_moment_μB": 1, "moment_on_the_guest_μB": 0.46, "highest_filled_orbital": {"eV": 0.47, "percent_on_the_guest": 44}, "lowest_empty_orbital": {"eV": 1.27, "percent_on_the_guest": 62}}, "-1": {"is_settled": false, "no_atom_moved_in_this_functional": true, "nearest_atoms_Å": {"Zn": [2.58, 2.58, 2.59], "Mg": [2.69]}, "guest_off_its_site_Å": 0.12, "largest_move_of_a_host_atom_Å": 0.27, "the_cell's_moment_μB": 0, "highest_filled_orbital": {"eV": 0.93, "percent_on_the_guest": 57}, "lowest_empty_orbital": {"eV": 3.69, "percent_on_the_guest": 1}}}}, "HSE06": {"moments_and_shares": "Hirshfeld's and Voronoi's, in our DFT code", "nearest_atoms_of_the_replaced_atom_Å": {"Zn": [2.46, 2.46, 2.47], "Mg": [2.54]}, "by_charge": {"+5": {"is_settled": false, "nearest_atoms_Å": {"Se": [2.67, 2.77, 2.99, 3.02], "Mg": [3.28]}, "guest_off_its_site_Å": 1.78, "largest_move_of_a_host_atom_Å": 2.42, "the_cell's_moment_μB": 0, "highest_filled_orbital": {"eV": -0.35, "percent_on_the_guest": 1}, "lowest_empty_orbital": {"eV": 2.34, "percent_on_the_guest": 44}}, "+4": {"is_settled": false, "nearest_atoms_Å": {"Se": [2.69, 2.82, 3.37], "Zn": [3.22]}, "guest_off_its_site_Å": 1.49, "largest_move_of_a_host_atom_Å": 2.12, "the_cell's_moment_μB": 1, "moment_on_the_guest_μB": 0.59, "highest_filled_orbital": {"eV": 0.62, "percent_on_the_guest": 45}, "lowest_empty_orbital": {"eV": 2.0, "percent_on_the_guest": 49}}, "+3": {"is_settled": false, "nearest_atoms_Å": {"Zn": [2.78, 3.2], "Se": [2.78, 2.84]}, "guest_off_its_site_Å": 1.27, "largest_move_of_a_host_atom_Å": 1.87, "the_cell's_moment_μB": 0, "highest_filled_orbital": {"eV": 0.74, "percent_on_the_guest": 41}, "lowest_empty_orbital": {"eV": 2.61, "percent_on_the_guest": 36}}, "+2": {"is_settled": false, "nearest_atoms_Å": {"Zn": [2.73, 2.74], "Se": [2.8], "Mg": [3.46]}, "guest_off_its_site_Å": 0.73, "largest_move_of_a_host_atom_Å": 1.43, "the_cell's_moment_μB": 1, "moment_on_the_guest_μB": 0.6, "highest_filled_orbital": {"eV": 0.56, "percent_on_the_guest": 38}, "lowest_empty_orbital": {"eV": 1.84, "percent_on_the_guest": 49}}, "+1": {"is_settled": false, "nearest_atoms_Å": {"Zn": [2.68, 2.73, 2.91], "Mg": [3.02]}, "guest_off_its_site_Å": 0.1, "largest_move_of_a_host_atom_Å": 0.42, "the_cell's_moment_μB": 2, "moment_on_the_guest_μB": 1.1, "highest_filled_orbital": {"eV": 0.36, "percent_on_the_guest": 36}, "lowest_empty_orbital": {"eV": 1.42, "percent_on_the_guest": 43}}, "0": {"is_settled": false, "nearest_atoms_Å": {"Zn": [2.63, 2.63, 2.63], "Mg": [2.94]}, "guest_off_its_site_Å": 0.12, "largest_move_of_a_host_atom_Å": 0.28, "the_cell's_moment_μB": 1, "moment_on_the_guest_μB": 0.56, "highest_filled_orbital": {"eV": 0.57, "percent_on_the_guest": 34}, "lowest_empty_orbital": {"eV": 1.83, "percent_on_the_guest": 46}}, "-1": {"is_settled": false, "nearest_atoms_Å": {"Zn": [2.57, 2.57, 2.57], "Mg": [2.68]}, "guest_off_its_site_Å": 0.1, "largest_move_of_a_host_atom_Å": 0.24, "the_cell's_moment_μB": 0, "highest_filled_orbital": {"eV": 0.96, "percent_on_the_guest": 40}, "lowest_empty_orbital": {"eV": 4.28, "percent_on_the_guest": 1}}}}, "DD-RSH-CAM": {"moments_and_shares": "Hirshfeld's and Voronoi's, in our DFT code", "nearest_atoms_of_the_replaced_atom_Å": {"Zn": [2.47, 2.47, 2.47], "Mg": [2.53]}, "by_charge": {"+5": {"is_settled": false, "nearest_atoms_Å": {"Se": [2.68, 2.78, 3.01, 3.02], "Mg": [3.28]}, "guest_off_its_site_Å": 1.78, "largest_move_of_a_host_atom_Å": 2.43, "the_cell's_moment_μB": 0, "highest_filled_orbital": {"eV": -0.34, "percent_on_the_guest": 1}, "lowest_empty_orbital": {"eV": 2.85, "percent_on_the_guest": 44}}, "+4": {"is_settled": false, "nearest_atoms_Å": {"Se": [2.67, 2.82, 3.36], "Zn": [3.26]}, "guest_off_its_site_Å": 1.5, "largest_move_of_a_host_atom_Å": 2.13, "the_cell's_moment_μB": 1, "moment_on_the_guest_μB": 0.6, "highest_filled_orbital": {"eV": 0.76, "percent_on_the_guest": 46}, "lowest_empty_orbital": {"eV": 2.58, "percent_on_the_guest": 50}}, "+3": {"is_settled": false, "nearest_atoms_Å": {"Se": [2.74, 2.85], "Zn": [2.77, 3.24]}, "guest_off_its_site_Å": 1.29, "largest_move_of_a_host_atom_Å": 1.87, "the_cell's_moment_μB": 0, "highest_filled_orbital": {"eV": 0.89, "percent_on_the_guest": 42}, "lowest_empty_orbital": {"eV": 3.21, "percent_on_the_guest": 36}}, "+2": {"is_settled": false, "nearest_atoms_Å": {"Zn": [2.75, 2.77], "Se": [2.79], "Mg": [3.44]}, "guest_off_its_site_Å": 0.73, "largest_move_of_a_host_atom_Å": 1.44, "the_cell's_moment_μB": 1, "moment_on_the_guest_μB": 0.61, "highest_filled_orbital": {"eV": 0.72, "percent_on_the_guest": 40}, "lowest_empty_orbital": {"eV": 2.41, "percent_on_the_guest": 50}}, "+1": {"is_settled": false, "nearest_atoms_Å": {"Zn": [2.7, 2.75, 2.93], "Mg": [3.02]}, "guest_off_its_site_Å": 0.11, "largest_move_of_a_host_atom_Å": 0.43, "the_cell's_moment_μB": 2, "moment_on_the_guest_μB": 1.14, "highest_filled_orbital": {"eV": 0.52, "percent_on_the_guest": 39}, "lowest_empty_orbital": {"eV": 2.02, "percent_on_the_guest": 45}}, "0": {"is_settled": false, "nearest_atoms_Å": {"Zn": [2.64, 2.64, 2.65], "Mg": [2.95]}, "guest_off_its_site_Å": 0.13, "largest_move_of_a_host_atom_Å": 0.29, "the_cell's_moment_μB": 1, "moment_on_the_guest_μB": 0.58, "highest_filled_orbital": {"eV": 0.73, "percent_on_the_guest": 37}, "lowest_empty_orbital": {"eV": 2.41, "percent_on_the_guest": 47}}, "-1": {"is_settled": false, "nearest_atoms_Å": {"Zn": [2.58, 2.58, 2.58], "Mg": [2.68]}, "guest_off_its_site_Å": 0.08, "largest_move_of_a_host_atom_Å": 0.24, "the_cell's_moment_μB": 0, "highest_filled_orbital": {"eV": 1.13, "percent_on_the_guest": 42}, "lowest_empty_orbital": {"eV": 4.99, "percent_on_the_guest": 1}}}}}, "structure": {"host": {"relaxed_in": "r²SCAN", "relaxed_by": "our DFT code", "cell": {"a": 5.738}, "sites": [["Mg", "1a", 0, 0, 0], ["Zn", "3c", 0, 0.5, 0.5], ["Se", "4e", 0.2562, 0.2562, 0.2562]], "starting_structure": "an ordered model of a disordered alloy, made by putting other elements into a structure from the Materials Project or the Crystallography Open Database and relaxing it with the learned potential PET-OMat"}, "defect_in_r²SCAN": {"supercell_vectors_Å": [[-5.738, -5.738, 5.738], [-5.738, 5.738, 5.738], [-5.738, 0.0, -11.475]], "the_16_nearest_atoms_from_the_guest_by_charge_Å": {"+4, not settled": [["Se", -1.98, -1.85, 0.04], ["Se", 0.83, -1.44, 2.33], ["Zn", -0.83, 2.62, 1.68], ["Se", -1.83, 0.94, -2.77], ["Se", 0.95, -1.85, -2.8], ["Mg", -1.66, -1.68, -2.63], ["Zn", 3.02, -0.73, 1.7], ["Zn", -0.47, -3.38, 1.38], ["Se", -2.11, 1.03, 2.93], ["Zn", -3.5, -0.41, 1.51], ["Zn", 2.31, -3.28, -1.34], ["Zn", 2.77, 2.77, -1.75], ["Mg", -0.46, -0.34, 4.28], ["Zn", -3.32, 2.4, -1.46], ["Se", -2.02, 3.85, 0.04], ["Se", 3.95, -1.95, -0.07]], "+3, not settled": [["Zn", -1.01, 2.21, 1.25], ["Se", -2.22, -1.74, -0.09], ["Se", 0.52, -1.56, 2.38], ["Zn", 2.65, -0.77, 1.56], ["Mg", -1.87, -1.55, -2.7], ["Zn", -0.83, -3.37, 1.24], ["Se", 0.62, -1.9, -3.1], ["Se", -2.19, 0.99, -3.01], ["Se", -2.5, 1.06, 2.8], ["Zn", -3.8, -0.36, 1.34], ["Zn", 1.91, -3.25, -1.52], ["Se", 3.58, -1.97, -0.22], ["Zn", 2.37, 2.78, -1.95], ["Mg", -0.88, -0.32, 4.15], ["Se", -2.3, 3.79, -0.12], ["Se", 0.62, 3.68, 2.52]], "+2, not settled": [["Zn", 1.98, -1.18, 1.41], ["Zn", -1.23, 1.98, 1.38], ["Se", -2.01, -2.03, 0.12], ["Mg", -1.8, -1.83, -2.39], ["Zn", 2.2, 2.21, -1.92], ["Se", -2.51, 0.53, 2.86], ["Se", 0.58, -2.5, 2.91], ["Se", 0.54, -2.45, -3.04], ["Se", -2.44, 0.5, -3.07], ["Zn", -0.8, -3.83, 1.41], ["Zn", -3.84, -0.84, 1.37], ["Se", 3.38, -2.47, -0.07], ["Se", -2.53, 3.36, -0.12], ["Se", 0.44, 3.26, 2.65], ["Se", 3.27, 0.49, 2.67], ["Mg", -0.98, -0.98, 4.23]], "+1, not settled": [["Zn", -1.74, 1.37, 1.5], ["Zn", 1.6, 1.4, -1.69], ["Zn", 1.64, -1.79, 1.54], ["Mg", -1.77, -1.76, -1.71], ["Se", -0.04, 2.7, 2.75], ["Se", 2.81, 2.74, -0.04], ["Se", 2.79, -0.05, 2.77], ["Se", -0.05, 2.7, -2.97], ["Se", -3.04, 2.74, -0.04], ["Se", -0.03, -3.03, 2.77], ["Se", 2.83, -3.08, -0.08], ["Se", 2.85, -0.12, -3.06], ["Se", -3.08, -0.11, 2.84], ["Se", -0.03, -3.03, -2.98], ["Se", -3.03, -0.03, -3.0], ["Se", -3.03, -3.05, 0.01]], "0, not settled": [["Zn", 1.41, 1.43, -1.68], ["Zn", 1.42, -1.69, 1.42], ["Zn", -1.69, 1.43, 1.4], ["Mg", -1.7, -1.66, -1.69], ["Se", 2.76, -0.04, 2.76], ["Se", -0.07, 2.78, 2.76], ["Se", 2.77, 2.78, -0.07], ["Se", -3.04, -0.04, 2.79], ["Se", 2.8, -0.04, -3.04], ["Se", 2.82, -3.05, -0.04], ["Se", -0.04, -3.06, 2.82], ["Se", -0.06, 2.83, -3.06], ["Se", -3.06, 2.83, -0.06], ["Se", -0.02, -3.0, -2.99], ["Se", -3.0, -3.0, -0.02], ["Se", -3.02, 0.01, -3.03]], "-1, not settled": [["Zn", -1.43, 1.53, 1.51], ["Zn", 1.51, 1.53, -1.43], ["Zn", 1.51, -1.46, 1.51], ["Mg", -1.55, -1.55, -1.56], ["Se", 2.89, 0.08, -2.89], ["Se", -2.91, 0.09, 2.88], ["Se", 2.91, 0.07, 2.91], ["Se", 2.9, -2.93, 0.09], ["Se", -2.92, 2.92, 0.08], ["Se", -2.91, -2.93, 0.07], ["Se", 0.08, 2.93, -2.92], ["Se", -2.92, 0.08, -2.93], ["Se", 0.09, -2.94, 2.92], ["Se", 0.07, -2.94, -2.92], ["Se", 2.93, 2.93, 0.06], ["Se", 0.06, 2.94, 2.94]]}}}, "notes": {"on all the methods": ["Charges from +5 to −1 were calculated, in a supercell of 48 atoms whose images lie 9.9 Å apart. There, at one mean-value k-point, away from Γ, VASP relaxed 80 defect structures with PBEsol, and then, with r²SCAN, the best at each charge that the defect held. A relaxation stops, often at its first step in the second functional, once it is predicted to gain under 4 meV more in the first or 8 meV in the second (16 after its first step), and that gain is counted. One that runs out of steps may have up to 50 meV left. The size correction (after Kumagai and Oba) uses a static permittivity of 8.8. Of the structures in PBEsol, 36 began from random distortions, at charges of +3, +2, +1, 0 and −1. Where PBEsol left other forms near the best there, the lowest few were relaxed in r²SCAN too. Last, four in PBEsol began from the best structure of a nearby charge. That stage, with its finds carried to nearby charges, lowered the first supercell's own state by 0.26 eV at +2. Since the first supercell's size can decide between close structures, two more of them, at a charge of +3, were relaxed in r²SCAN in a larger one too. After all that, two more structures were supplied, since earlier runs suggested a lower state or a further stable charge. At +5 there was one that this study's own search had found and set aside, since atoms that it pushes outwards end in the far half of the first supercell. At +4 there was one that we had relaxed in PBEsol from a form that this study's own search had set aside. Each was relaxed in r²SCAN in the first supercell and, if it was sound there, in the larger one, which decides. At +5 and +4 it gave the only state that the defect holds by itself in r²SCAN. A form that had been set aside was also relaxed in PBEsol at any nearby charges that the defect held, and was supplied there only if it then seemed likely to win. At +5 one Mg that has left its site ends 4.9 Å from the defect's centre in the first supercell. Such a form may be two defects that would part further in a crystal, and the size correction takes its charge as one point, so its energy is less sure than usual.", "Only the nearest neighbours are listed, so longer bonds may be left out.", "Every value leaves out spin–orbit coupling, which in r²SCAN narrows the host's gap by 0.12 eV (6%).", "The host was relaxed with its symmetry kept. On a coarser k-mesh that both codes took, VASP's gap with the supercell's PAW files differs from our DFT code's in HSE06 by −0.017 eV (−0.7%), and in DD-RSH-CAM by −0.040 eV (−1.2%).", "DD-RSH-CAM's share of exact exchange comes from the electronic permittivity in r²SCAN, and wasn't made self-consistent. Fitted to the screening in the random-phase approximation on r²SCAN's bands, its inverse range is 1.21 Å⁻¹.", "The search can still miss a lower structure. In 91 settled defects of a random sample, twelve further random starting structures at each charge that they held lowered the least energy at some Fermi level by over 0.1 eV in 11, in r²SCAN's first supercell. The median of those falls was 0.4 eV (17% of the gap), and the largest 1.9 eV. Counting unstable charges too, 27 of 424 states fell by over 0.1 eV. This record's values include no such further random structures.", "At a charge of +2, the stage with random starts replaced the search's earlier state, for a gain of under 0.5 eV. That earlier state didn't go on to any larger supercell or hybrid, where it could be the lower. ", "To scale any error here, 0.1 eV is 3.8% of this crystal's gap in HSE06. The tests and other runs of ours that the methods' notes cite mostly used earlier builds of the programs."], "on r²SCAN": ["Aligned by the mean electrostatic potential, HSE06's valence-band top lies 0.35 eV below r²SCAN's, and its conduction-band bottom 0.17 eV above r²SCAN's, whose gap is 2.12 eV with the supercell's settings. Unless it is said below, a deep level stays put while those edges move, so its depth changes by that edge's shift.", "With r²SCAN, VASP also relaxed the states that are stable or nearly so in a larger supercell, of 96 atoms whose images lie 14.1 Å apart, and corrected them likewise. That changed their energies by +1.00 eV at +5, +0.68 eV at +4, +0.48 eV at +3, +0.09 eV at +2, −0.02 eV at +1, +0.01 eV at 0 and +0.01 eV at −1. The results include those changes, while the structures and the relaxation that follows a capture are the first cell's. Any other charge takes the change of the nearest one that was repeated. Counting from the valence-band top, the first cell alone gave (+5/+3) at 0.27 eV; (+3/+1) at 0.46 eV; (+1/0) at 0.81 eV; (0/−1) at 1.57 eV. Not all of that is settled. A still larger cell might move (+4/+3), (+3/+2) and (+2/+1) by up to as much again, either way.", "At a charge of −1, it has 3 Zn at 2.58 Å and 1 Mg at 2.69 Å, where Se had 3 Zn at 2.46 Å and 1 Mg at 2.55 Å. At a charge of 0, with one unpaired electron and 68% of the atoms' spin on one Bi, it has 3 Zn at 2.62 Å and 1 Mg at 2.91 Å, where Se had 3 Zn at 2.46 Å and 1 Mg at 2.55 Å. At a charge of +1, with two unpaired electrons and 64% of the atoms' spin on one Bi, it has 3 Zn at 2.67 to 2.87 Å and 1 Mg at 3.03 Å, where Se had 3 Zn at 2.46 Å and 1 Mg at 2.55 Å. At a charge of +2, with one unpaired electron and 67% of the atoms' spin on one Bi, it has 2 Zn at 2.71 Å and 1 Se at 2.86 Å, where Se had 3 Zn at 2.46 Å and 1 Mg at 2.55 Å (of which 1 Mg is now 3.51 Å away and 1 Zn is now 3.66 Å away), and lies 0.7 Å off the site, and one Mg atom has moved 1.4 Å away from the defect's site. At a charge of +3, it has 2 Zn at 2.73 to 3.18 Å and 2 Se at 2.82 to 2.89 Å, where Se had 3 Zn at 2.46 Å and 1 Mg at 2.55 Å (of which 1 Mg is now 3.63 Å away and 1 Zn is now 4.14 Å away), and lies 1.2 Å off the site, and one Mg atom has moved 1.9 Å away from the defect's site.", "At a charge of +5 it or the atoms near it can rearrange, but the best such structure that was found misses being stable by 0.03 eV where it comes nearest: it has 4 Se at 2.68 to 3.07 Å, where Se had 3 Zn at 2.46 Å and 1 Mg at 2.55 Å (of which 1 Mg is now 3.28 Å away and 3 Zn are now 3.81 to 4.35 Å away), and lies 1.8 Å off the site, and one Mg atom has moved 2.4 Å away from the defect's site.", "These energies put the crystal 14 meV per atom above its competing phases of other formulas, which is within the functional's error, so it is taken as level with them, which narrows the chemical potentials' range or fixes them.", "At a charge of −1 the defect can capture a hole from the valence-band top, which frees 1.57 eV. The atoms then move, by 3.9 amu^½ Å in mass-weighted distance, and give 0.40 eV to phonons, so the emission peaks at 1.17 eV. Of that relaxation, 0.10 eV is the correction for the cell's size, mostly for the ions' polarisation beyond it. The motion and its forces are only those within the cell. By the forces that set off that motion, the phonons' mean energy is 24 meV, and so the Huang–Rhys factor is 17. That makes the band 0.23 eV wide at half its height in the cold, and 0.35 eV at 300 K. The two states' parabolas cross 0.86 eV up, which is the classical barrier to capture without light. Any error in HSE06's gap passes into these energies. Stiff modes rule the phonons' mean energy, so the Huang–Rhys factor is a lower bound. In our tests of an earlier version of this method in GaN, emission peaks were 0.15 to 0.9 eV too low, or 4 to 26% of its gap.", "Spin–orbit coupling is left out, and could move a level in the 6p shell of Bi by half an eV or more, though hardly one in its 6s shell.", "At a charge of +3 a lower form was found that couldn't be counted, so its energy and levels aren't settled.", "These numbers aren't settled, and are only for information. The charges that came out stable are +4, +3, +2, +1, 0 and −1. With the Fermi level at the valence-band top, the formation energy came out at 0.43 eV at a charge of +3. Counted from the valence-band top, the runs put the level (+4/+3) at 0.05 eV and the level (+3/+2) at 0.08 eV.", "The size correction reaches 3.5 eV in the first supercell, so the energy at a charge of +5 and +4 is less sure. The level (+2/+1) lies inside r²SCAN's own valence band, and would leave the gap if it moved with that edge to HSE06's. Its structure at a charge of +4 isn't described here, and may differ by bonds that are broken or made. HSE06 often makes so wide a gap too narrow, by a few tenths of an eV or, in the widest, by over 2 eV, so levels may lie further from one edge or both than is given, and one just inside the true gap may be missed. The edges' error also passes into the formation energies of charged states, and of those with a shallow or localised carrier.", "The chemical potentials rest on energies at 0 K in r²SCAN, by our DFT code, of the elements, the host and any competing phases, each relaxed within its symmetry and searched for lower magnetic states in small cells. Those phases were picked from lists of known and predicted crystals by earlier calculations and learned potentials' estimates, so one may have been missed. Unmeasured cells that seem to be only the host with a little of the guest weren't counted."], "on HSE06": ["Our DFT code then relaxed the perfect cell and eight of the defect's structures in HSE06, on the same lattice. The perfect cell's atoms hardly moved. The valence-band top and the gap of 2.64 eV are HSE06's by our DFT code for the crystal's own cell, whose atoms were relaxed likewise, but on a k-mesh and with its symmetry kept. That hardly changed the gap.", "The study in r²SCAN has these doubts. At a charge of +3 a lower form was found that couldn't be counted, so its energy and levels aren't settled. The hybrid started only from what was supplied, and from that study's structures, so a level beside a charge of +3 isn't settled here either.", "At each structure's end our DFT code searched for a lower electronic state, with the net spin free. The atoms were held in that search, so it can miss a state that is lower only once they have moved. For the states that count it found none more than 0.03 eV lower.", "Last, this hybrid relaxed the defect straight from each supplied structure. At +5 and +4 that gave the state that counts, whose gain on relaxing is from there.", "With r²SCAN, VASP also relaxed the states that are stable or nearly so in a larger supercell, of 96 atoms whose images lie 14.1 Å apart, and corrected them likewise. That changed their energies by +1.00 eV at +5, +0.68 eV at +4, +0.48 eV at +3, +0.09 eV at +2, −0.02 eV at +1, +0.01 eV at 0 and +0.01 eV at −1. HSE06 wasn't run in that cell, and its energies at those charges are given the same changes. A still larger cell might move a level by up to as much again, either way. Any other charge takes the change of the nearest one that was repeated.", "As the Fermi level rises through the gap, the defect's charge seems to go from +5 to +4, then +3, then +2, then +1, then 0, then −1. (+5/+4) lies 0.03 eV above the valence-band top and 2.61 eV below the conduction-band bottom. (+4/+3) isn't settled, and came out 0.05 eV above the valence-band top and 2.59 eV below the conduction-band bottom. (+3/+2) isn't settled, and came out 0.21 eV above the valence-band top and 2.42 eV below the conduction-band bottom. (+2/+1) lies 0.46 eV above the valence-band top and 2.18 eV below the conduction-band bottom. (+1/0) lies 0.81 eV above the valence-band top and 1.83 eV below the conduction-band bottom. (0/−1) lies 1.52 eV above the valence-band top and 1.12 eV below the conduction-band bottom.", "Counting from the valence-band top, the study from r²SCAN's energies, in the same gap, has (+4/+3) at 0.05 eV; (+3/+2) at 0.08 eV; (+2/+1) at 0.34 eV; (+1/0) at 0.85 eV; (0/−1) at 1.57 eV. Not all of that study's levels are settled.", "At a charge of −1, it has 3 Zn at 2.57 Å and 1 Mg at 2.68 Å, where Se had 3 Zn at 2.46 Å and 1 Mg at 2.55 Å. At a charge of 0, with one unpaired electron and 56% of the atoms' spin on one Bi, it has 3 Zn at 2.63 Å and 1 Mg at 2.94 Å, where Se had 3 Zn at 2.46 Å and 1 Mg at 2.55 Å. At a charge of +1, with two unpaired electrons and 55% of the atoms' spin on one Bi, it has 3 Zn at 2.68 to 2.91 Å and 1 Mg at 3.02 Å, where Se had 3 Zn at 2.46 Å and 1 Mg at 2.55 Å. At a charge of +2, with one unpaired electron and 60% of the atoms' spin on one Bi, it has 2 Zn at 2.73 Å, 1 Se at 2.80 Å and 1 Mg at 3.46 Å, where Se had 3 Zn at 2.46 Å and 1 Mg at 2.55 Å (of which 1 Zn is now 3.66 Å away), and lies 0.7 Å off the site, and one Mg atom has moved 1.4 Å away from the defect's site. At a charge of +3, it has 2 Zn at 2.78 to 3.20 Å and 2 Se at 2.78 to 2.84 Å, where Se had 3 Zn at 2.46 Å and 1 Mg at 2.55 Å (of which 1 Mg is now 3.58 Å away and 1 Zn is now 4.16 Å away), and lies 1.3 Å off the site, and one Mg atom has moved 1.9 Å away from the defect's site.", "The defect's own relaxation in HSE06 gained 0.02 eV at +5, 0.02 eV at +4, 0.04 eV at +3, 0.03 eV at +2, 0.01 eV at +1, 0.00 eV at 0 and 0.00 eV at −1.", "At a charge of −1 the defect can capture a hole from the valence-band top, which frees 1.52 eV. The atoms then move, by 4.3 amu^½ Å in mass-weighted distance, and give 0.46 eV to phonons, so the emission peaks at 1.07 eV. Of that relaxation, 0.11 eV is the correction for the cell's size, mostly for the ions' polarisation beyond it. The motion and its forces are only those within the cell. By the forces that set off that motion, the phonons' mean energy is 25 meV, and so the Huang–Rhys factor is 18. That makes the band 0.25 eV wide at half its height in the cold, and 0.38 eV at 300 K. The two states' parabolas cross 0.62 eV up, which is the classical barrier to capture without light. Any error in HSE06's gap passes into these energies. Stiff modes rule the phonons' mean energy, so the Huang–Rhys factor is a lower bound. This hybrid's light, as it's calculated here, wasn't checked against measurement.", "Spin–orbit coupling is left out, and could move a level in the 6p shell of Bi by half an eV or more, though hardly one in its 6s shell. That near the valence-band top, and at so high a charge, (+5/+4), (+4/+3) and (+3/+2) may not lie in the gap at all, given the error of the correction for the cell's size. At a charge of +5 the correction for the cell's size is 3.3 eV. It takes the charge as a point, and hasn't been tested here at so high a charge, so what rests on that state is less sure than usual. The study stops at a charge of +5, though the defect may have more electrons to lose. So a level may be missing where the Fermi level is low.", "HSE06 often makes so wide a gap too narrow, by a few tenths of an eV or, in the widest, by over 2 eV, so levels may lie further from one edge or both than is given, and one just inside the true gap may be missed."], "on DD-RSH-CAM": ["Our DFT code then relaxed the perfect cell and eight of the defect's structures in DD-RSH-CAM, on the same lattice. The perfect cell's atoms moved by up to 0.02 Å, which gained 0.03 eV, and the defect's structures were given the same moves beforehand. The valence-band top and the gap of 3.37 eV are DD-RSH-CAM's by our DFT code for the crystal's own cell, whose atoms were relaxed likewise, but on a k-mesh and with its symmetry kept. That widened the gap by 0.01 eV. DD-RSH-CAM's share of exact exchange falls from 100% at short range to 17% at long range, which is the inverse of the crystal's electronic permittivity, and is half way between at 0.4 Å.", "The study in r²SCAN has these doubts. At a charge of +3 a lower form was found that couldn't be counted, so its energy and levels aren't settled. The hybrid started only from what was supplied, and from that study's structures, so a level beside a charge of +3 isn't settled here either.", "At each structure's end our DFT code searched for a lower electronic state, with the net spin free. The atoms were held in that search, so it can miss a state that is lower only once they have moved. For the states that count it found none more than 0.03 eV lower.", "Last, this hybrid relaxed the defect straight from each supplied structure. At +5 and +4 that gave the state that counts, whose gain on relaxing is from there.", "With r²SCAN, VASP also relaxed the states that are stable or nearly so in a larger supercell, of 96 atoms whose images lie 14.1 Å apart, and corrected them likewise. That changed their energies by +1.00 eV at +5, +0.68 eV at +4, +0.48 eV at +3, +0.09 eV at +2, −0.02 eV at +1, +0.01 eV at 0 and +0.01 eV at −1. DD-RSH-CAM wasn't run in that cell, and its energies at those charges are given the same changes. A still larger cell might move a level by up to as much again, either way. Any other charge takes the change of the nearest one that was repeated.", "As the Fermi level rises through the gap, the defect's charge seems to go from +5 to +4, then +3, then +2, then +1, then 0, then −1. (+5/+4) lies 0.19 eV above the valence-band top and 3.19 eV below the conduction-band bottom. (+4/+3) isn't settled, and came out 0.43 eV above the valence-band top and 2.94 eV below the conduction-band bottom. (+3/+2) isn't settled, and came out 0.58 eV above the valence-band top and 2.79 eV below the conduction-band bottom. (+2/+1) lies 0.77 eV above the valence-band top and 2.60 eV below the conduction-band bottom. (+1/0) lies 1.18 eV above the valence-band top and 2.20 eV below the conduction-band bottom. (0/−1) lies 1.89 eV above the valence-band top and 1.48 eV below the conduction-band bottom.", "Counting from the valence-band top, the study from r²SCAN's energies, in HSE06's gap of 2.6 eV, has (+4/+3) at 0.05 eV; (+3/+2) at 0.08 eV; (+2/+1) at 0.34 eV; (+1/0) at 0.85 eV; (0/−1) at 1.57 eV. That puts (+4/+3) 2.58 eV, (+3/+2) 2.56 eV, (+2/+1) 2.30 eV, (+1/0) 1.79 eV and (0/−1) 1.07 eV below HSE06's conduction-band bottom. Not all of that study's levels are settled.", "At a charge of −1, it has 3 Zn at 2.58 Å and 1 Mg at 2.68 Å, where Se had 3 Zn at 2.47 Å and 1 Mg at 2.53 Å. At a charge of 0, with one unpaired electron and 57% of the atoms' spin on one Bi, it has 3 Zn at 2.64 Å and 1 Mg at 2.95 Å, where Se had 3 Zn at 2.47 Å and 1 Mg at 2.53 Å. At a charge of +1, with two unpaired electrons and 57% of the atoms' spin on one Bi, it has 3 Zn at 2.70 to 2.93 Å and 1 Mg at 3.02 Å, where Se had 3 Zn at 2.47 Å and 1 Mg at 2.53 Å. At a charge of +2, with one unpaired electron and 61% of the atoms' spin on one Bi, it has 2 Zn at 2.76 Å, 1 Se at 2.79 Å and 1 Mg at 3.44 Å, where Se had 3 Zn at 2.47 Å and 1 Mg at 2.53 Å (of which 1 Zn is now 3.63 Å away), and lies 0.7 Å off the site, and one Mg atom has moved 1.4 Å away from the defect's site. At a charge of +3, it has 2 Se at 2.74 to 2.85 Å and 2 Zn at 2.77 to 3.24 Å, where Se had 3 Zn at 2.47 Å and 1 Mg at 2.53 Å (of which 1 Mg is now 3.58 Å away and 1 Zn is now 4.18 Å away), and lies 1.3 Å off the site, and one Mg atom has moved 1.9 Å away from the defect's site.", "The defect's own relaxation in DD-RSH-CAM gained 0.06 eV at +5, 0.05 eV at +4, 0.05 eV at +3, 0.04 eV at +2, 0.01 eV at +1, 0.01 eV at 0 and 0.01 eV at −1.", "At a charge of −1 the defect can capture a hole from the valence-band top, which frees 1.89 eV. The atoms then move, by 4.4 amu^½ Å in mass-weighted distance, and give 0.47 eV to phonons, so the emission peaks at 1.42 eV. Of that relaxation, 0.11 eV is the correction for the cell's size, mostly for the ions' polarisation beyond it. The motion and its forces are only those within the cell. By the forces that set off that motion, the phonons' mean energy is 26 meV, and so the Huang–Rhys factor is 18. That makes the band 0.26 eV wide at half its height in the cold, and 0.38 eV at 300 K. The two states' parabolas cross 1.1 eV up, which is the classical barrier to capture without light. Any error in DD-RSH-CAM's gap passes into these energies. Stiff modes rule the phonons' mean energy, so the Huang–Rhys factor is a lower bound. This hybrid's light, as it's calculated here, wasn't checked against measurement.", "Spin–orbit coupling is left out, and could move a level in the 6p shell of Bi by half an eV or more, though hardly one in its 6s shell. That near the valence-band top, and at so high a charge, (+5/+4) may not lie in the gap at all, given the error of the correction for the cell's size. At a charge of +5 the correction for the cell's size is 3.5 eV. It takes the charge as a point, and hasn't been tested here at so high a charge, so what rests on that state is less sure than usual. The study stops at a charge of +5, though the defect may have more electrons to lose. So a level may be missing where the Fermi level is low."]}, "run_times": ["HSE06 single point, with a search for lower states, in our DFT code, 2 runs (48 atoms): 113 to 467 s each on 8 vCPUs (AMD EPYC, Intel Xeon).", "HSE06 relaxation, with a search for lower states, in our DFT code, 9 runs (48 atoms): 54 to 1,131 s each on 8 vCPUs (AMD EPYC, Intel Xeon).", "HSE06 band edges of the host in our DFT code (8 atoms): 8 s on 16 vCPUs (AMD EPYC).", "HSE06 relaxation of the host's own cell in our DFT code (8 atoms): 14 s on 8 vCPUs (AMD EPYC).", "HSE06 band edges of the host in our DFT code (8 atoms): 13 s on 8 vCPUs (AMD EPYC).", "DD-RSH-CAM single point, with a search for lower states, in our DFT code, 2 runs (48 atoms): 151 to 799 s each on 8 vCPUs (AMD EPYC, Intel Xeon).", "DD-RSH-CAM relaxation, with a search for lower states, in our DFT code, 9 runs (48 atoms): 108 to 1,016 s each on 8 vCPUs (AMD EPYC, Intel Xeon).", "DD-RSH-CAM band edges of the host in our DFT code (8 atoms): 13 s on 16 vCPUs (AMD EPYC).", "DD-RSH-CAM relaxation of the host's own cell in our DFT code (8 atoms): 32 s on 8 vCPUs (Intel Xeon).", "DD-RSH-CAM band edges of the host in our DFT code (8 atoms): 18 s on 8 vCPUs (Intel Xeon).", "HSE06 single point of a reference in our DFT code, 2 runs (2 to 3 atoms): 16 to 17 s each on 8 vCPUs (AMD EPYC).", "r²SCAN single point, with a search for lower states, in our DFT code, 7 runs (48 atoms): 40 to 198 s each on 8 vCPUs (AMD EPYC, Intel Xeon).", "r²SCAN single point of a reference in our DFT code, 2 runs (2 to 3 atoms): 3 to 16 s each on 8 vCPUs (AMD EPYC, Intel Xeon).", "G₀W₀ of the host in our DFT code (8 atoms): 21 s on 16 vCPUs (Intel Xeon).", "G₀W₀ of a doped supercell in our DFT code, 2 runs (48 atoms): 53 to 105 s each on 16 vCPUs (AMD EPYC)."]}